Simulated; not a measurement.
{"material": "amorphous SiO₂/largely crystalline HfO₂ with an oxide layer of 50% Po and 50% Ti", "family": "dipole layers between amorphous silica and largely crystalline hafnia", "design": {"dopant": "Po", "codopant": "Ti", "share": 50}, "added_cations_1e14_per_cm2": {"Po": 3.63, "Ti": 3.63}, "method": "Learned potentials made this structure. NEP89 quenched the two films, and PET-MAD relaxed them, and then, with every mass set to 25 u, melted the middle of the stack at 5000 K, held it at 3200 K for 4.5 ps, cooled it to 1400 K in 9 ps and then to 100 K, and relaxed it. r²SCAN at 500 eV (PAW, Γ point, dipole correction) then relaxed it for up to 12 steps, towards 0.12 eV/Å. Atoms tagged 0 stayed where the potentials put them, and those tagged 2 moved as one body. The undoped stacks' and crystalline oxides' values were calculated beforehand in the DFT code, with the same PAW files. A threshold shift is the vacuum step of a blank, which is the same stack with a layer of HfO₂, less this stack's.", "check_against_measurements": "This method missed its check: for six elements, differences between mean shifts were 0.32 V off, where 0.25 was allowed and predicting no change gives 0.44. That supports a large change's direction, and not its size. The other quantities are unchecked. No measured shift was compared for Po. Measured with Ti alone, in other stacks: about +0.25 V for 1 nm of its oxide (Maeng et al., Applied Physics Letters 96, 082905, 2010).", "limits": "There is no silicon channel, gate metal or fixed charge, and the layer was put at the interface by hand. The potentials have no explicit long-range electrostatics. PET-MAD's energies favour large dipoles more than r²SCAN's do, so it probably exaggerates differences between layers. The slab's free faces can set its gap. The melt's height is fixed by an assumed volume for each oxide, which the added thickness mostly repeats.", "note": "This is one small glass. Its step scatters from glass to glass by 0.6 to 1.2 V, depending on the layer, so only the mean of many is a prediction. A state's shares are as the DFT code divides it among the atoms, and another division would give other shares.", "zero_of_the_shifts": "The blank only adds HfO₂ to HfO₂, which should shift nothing, yet its vacuum step lies 0.26 ± 0.05 V from that of the stack with no layer, for an unknown cause. So the zero of these shifts is unsure by about that much, and those from the blank were mostly more negative than the measured ones.", "threshold_shift_of_all_cells_V": {"mean": -0.823, "standard_error": 0.069, "cells": 125, "mean_from_the_stack_with_no_layer": -0.55}, "r2SCAN": {"vacuum_step_hafnia_less_silica_eV": -1.133, "slab_gap_eV": 2.837, "highest_filled_state_shares": {"Si": 0.0, "O": 0.92, "Hf": 0.05, "Ti": 0.0, "Po": 0.03}, "lowest_empty_state_shares": {"Si": 0.01, "O": 0.18, "Hf": 0.0, "Ti": 0.73, "Po": 0.09}, "threshold_shift_V": -0.889, "largest_force_left_eV_per_angstrom": 0.087, "dopants": {"Po": {"effective_coordination_number": 3.63, "oxygen_bond_angstrom": 2.076, "share_of_its_oxygens_on_Si": 0.38, "share_of_its_oxygens_on_Hf": 0.31}, "Ti": {"effective_coordination_number": 4.86, "oxygen_bond_angstrom": 1.926, "share_of_its_oxygens_on_Si": 0.38, "share_of_its_oxygens_on_Hf": 0.57}}, "Si_O_Si_bridges": 41, "oxygens_on_one_Si": 15, "O_O_bonds": 0}, "structure_from_the_learned_potentials": {"cell_angstrom": [10.5, 10.5, 29.0], "elements": "Si O Si O Si O Si Si O O O Si O Si O O O Si O O O O Si O Si O O O O Si O O O O O O Si Si Si Si Si O O O O O Si O O O O O O O O O Si O O O Si Si O O O Si O Si O O Si Si O O Hf Hf O O Hf O Hf O O O O Hf Hf O Hf O Hf O O Hf O O O O O Hf O Hf O O O O Hf O O O O Hf O O Hf O O Hf Hf O O Hf O Hf Hf O Hf O O O Hf O O O Hf O O O O O O Hf Hf O Ti O O O O O O O O O Po O O Ti O Po O O Po O Ti Po Ti O", "tags": "010100001111110111111101100110010010111010000111100000100001010011010010121221122121122112221112211121211111221211112211122212121221221222121222111111111111111111111111", "positions_angstrom": [[3.743, 9.258, 7.12], [3.929, 1.768, 11.028], [0.996, 9.025, 6.278], [6.03, 9.326, 14.103], [5.669, 6.847, 7.286], [3.729, 0.395, 7.333], [1.188, 6.043, 5.959], [9.689, 3.949, 5.727], [10.334, 9.37, 11.536], [1.707, 7.392, 13.027], [7.856, 3.298, 12.101], [8.712, 1.656, 9.115], [1.597, 7.708, 10.27], [1.618, 4.096, 10.548], [6.398, 7.084, 8.711], [4.832, 4.251, 15.751], [1.921, 0.728, 12.557], [7.329, 3.843, 10.676], [0.369, 4.489, 9.629], [9.317, 0.955, 10.413], [5.766, 3.507, 10.488], [6.922, 7.075, 13.498], [3.985, 4.706, 6.08], [7.024, 1.18, 13.425], [7.519, 8.54, 14.319], [5.349, 4.508, 5.154], [6.988, 3.467, 6.988], [8.326, 3.197, 9.568], [2.076, 5.172, 14.546], [10.188, 5.199, 8.393], [9.614, 4.097, 7.355], [1.871, 7.707, 15.583], [8.946, 6.193, 8.677], [3.477, 3.138, 6.318], [1.736, 5.36, 11.568], [4.702, 2.614, 8.4], [3.338, 1.526, 12.533], [9.183, 8.239, 11.722], [4.37, 2.922, 9.957], [4.295, 1.884, 7.016], [5.807, 0.472, 14.244], [2.595, 9.152, 5.97], [4.532, 5.652, 7.33], [8.241, 4.316, 5.022], [0.747, 9.041, 7.889], [3.069, 3.918, 9.871], [1.141, 6.879, 11.588], [8.075, 8.011, 10.531], [10.023, 6.834, 11.696], [8.18, 1.117, 5.984], [0.695, 7.567, 5.611], [9.844, 1.242, 7.993], [0.072, 10.287, 5.79], [0.232, 5.026, 5.141], [1.597, 10.376, 9.925], [2.716, 5.594, 5.555], [6.854, 4.629, 5.836], [5.634, 1.477, 6.203], [7.288, 1.22, 8.394], [7.791, 7.65, 15.687], [9.772, 1.103, 6.342], [8.262, 2.191, 13.202], [5.046, 8.304, 6.783], [3.22, 8.6, 8.513], [7.388, 5.469, 10.616], [7.715, 6.697, 9.61], [6.85, 6.189, 6.346], [1.758, 8.938, 9.184], [0.929, 5.877, 7.57], [10.278, 2.436, 5.543], [1.366, 6.664, 14.484], [7.044, 1.832, 6.898], [10.177, 4.395, 16.72], [2.99, 2.974, 21.965], [3.072, 9.753, 19.805], [1.742, 6.466, 23.552], [5.845, 4.72, 23.976], [1.384, 2.595, 19.071], [7.803, 3.034, 19.885], [0.595, 4.716, 23.978], [1.742, 2.968, 23.552], [9.263, 1.248, 20.366], [8.24, 2.967, 21.966], [6.63, 1.338, 19.793], [4.217, 4.622, 20.398], [9.654, 8.216, 22.448], [6.992, 2.968, 23.552], [6.846, 8.289, 20.196], [10.457, 1.163, 18.727], [0.597, 8.216, 23.972], [4.404, 8.22, 22.447], [5.519, 9.97, 22.162], [4.216, 6.694, 14.6], [3.312, 6.535, 19.699], [5.576, 0.929, 15.78], [0.597, 1.218, 23.975], [8.239, 6.471, 21.965], [9.219, 9.867, 18.67], [4.054, 10.299, 18.065], [0.299, 8.314, 18.851], [3.038, 4.722, 23.924], [7.874, 6.69, 19.886], [0.268, 6.464, 22.162], [1.124, 1.909, 15.055], [2.084, 4.937, 19.339], [10.143, 8.756, 16.714], [7.664, 10.066, 19.935], [4.282, 8.244, 20.364], [0.27, 2.968, 22.161], [2.988, 9.967, 21.964], [2.638, 8.097, 18.135], [9.654, 4.716, 22.449], [9.273, 2.922, 18.518], [1.238, 10.225, 19.112], [9.254, 6.318, 16.462], [6.848, 10.042, 17.911], [8.289, 1.222, 23.923], [1.741, 9.966, 23.549], [5.68, 4.599, 17.579], [8.256, 7.396, 18.029], [3.75, 1.28, 20.28], [9.655, 1.219, 22.448], [5.846, 1.218, 23.977], [6.99, 6.469, 23.551], [5.54, 1.139, 17.791], [3.039, 8.218, 23.922], [0.279, 4.474, 18.749], [3.038, 1.22, 23.917], [7.642, 4.991, 16.636], [8.286, 4.719, 23.92], [4.404, 4.72, 22.448], [6.93, 4.806, 19.427], [8.29, 8.219, 23.924], [8.238, 9.97, 21.966], [8.593, 3.164, 16.516], [5.518, 2.969, 22.163], [2.989, 6.469, 21.965], [5.847, 8.221, 23.975], [9.818, 1.159, 16.742], [0.266, 9.967, 22.162], [2.029, 10.315, 16.28], [4.406, 1.218, 22.446], [6.992, 9.969, 23.553], [5.518, 6.47, 22.161], [8.24, 9.127, 16.986], [8.615, 8.754, 13.131], [10.293, 6.438, 14.745], [9.773, 1.544, 12.94], [9.491, 7.965, 20.353], [6.911, 2.724, 17.604], [8.145, 9.918, 15.307], [4.422, 2.987, 18.316], [4.441, 0.725, 13.399], [4.916, 5.061, 12.787], [0.824, 3.146, 13.532], [3.036, 3.002, 13.319], [0.105, 6.416, 18.087], [3.919, 4.734, 14.333], [8.55, 2.993, 14.575], [3.406, 8.803, 16.424], [9.446, 4.766, 20.27], [1.106, 2.769, 11.332], [5.08, 7.096, 12.839], [1.725, 7.935, 20.196], [3.227, 3.106, 19.792], [0.223, 10.447, 15.29], [0.456, 0.519, 11.219], [4.659, 6.136, 18.19]]}, "structure_after_r2SCAN": {"cell_angstrom": [10.5, 10.5, 29.0], "elements": "Si O Si O Si O Si Si O O O Si O Si O O O Si O O O O Si O Si O O O O Si O O O O O O Si Si Si Si Si O O O O O Si O O O O O O O O O Si O O O Si Si O O O Si O Si O O Si Si O O Hf Hf O O Hf O Hf O O O O Hf Hf O Hf O Hf O O Hf O O O O O Hf O Hf O O O O Hf O O O O Hf O O Hf O O Hf Hf O O Hf O Hf Hf O Hf O O O Hf O O O Hf O O O O O O Hf Hf O Ti O O O O O O O O O Po O O Ti O Po O O Po O Ti Po Ti O", "tags": "010100001111110111111101100110010010111010000111100000100001010011010010121221122121122112221112211121211111221211112211122212121221221222121222111111111111111111111111", "positions_angstrom": [[3.743, 9.258, 7.12], [3.946, 1.703, 11.026], [0.996, 9.025, 6.278], [6.01, 9.21, 14.089], [5.669, 6.847, 7.286], [3.729, 0.395, 7.333], [1.188, 6.043, 5.959], [9.689, 3.949, 5.727], [10.308, 9.316, 11.547], [1.676, 7.322, 13.03], [7.825, 3.218, 12.113], [8.71, 1.642, 9.114], [1.586, 7.681, 10.261], [1.594, 4.046, 10.558], [6.398, 7.084, 8.711], [4.81, 4.111, 15.732], [1.907, 0.692, 12.538], [7.32, 3.802, 10.692], [0.37, 4.468, 9.616], [9.295, 0.893, 10.392], [5.759, 3.467, 10.497], [6.885, 6.958, 13.468], [3.985, 4.706, 6.08], [7.02, 1.087, 13.458], [7.49, 8.4, 14.32], [5.349, 4.508, 5.154], [6.988, 3.467, 6.988], [8.335, 3.174, 9.588], [2.054, 5.058, 14.511], [10.188, 5.199, 8.393], [9.614, 4.097, 7.355], [1.854, 7.578, 15.573], [8.946, 6.193, 8.677], [3.477, 3.138, 6.318], [1.74, 5.323, 11.552], [4.702, 2.614, 8.4], [3.351, 1.452, 12.532], [9.17, 8.171, 11.728], [4.365, 2.878, 9.966], [4.295, 1.884, 7.016], [5.794, 0.353, 14.252], [2.595, 9.152, 5.97], [4.532, 5.652, 7.33], [8.241, 4.316, 5.022], [0.747, 9.041, 7.889], [3.05, 3.847, 9.894], [1.135, 6.832, 11.574], [8.054, 7.971, 10.546], [10.016, 6.773, 11.657], [8.18, 1.117, 5.984], [0.695, 7.567, 5.611], [9.844, 1.242, 7.993], [0.072, 10.287, 5.79], [0.232, 5.026, 5.141], [1.589, 10.345, 9.943], [2.716, 5.594, 5.555], [6.854, 4.629, 5.836], [5.634, 1.477, 6.203], [7.288, 1.22, 8.394], [7.764, 7.481, 15.672], [9.772, 1.103, 6.342], [8.257, 2.098, 13.196], [5.046, 8.304, 6.783], [3.22, 8.6, 8.513], [7.373, 5.43, 10.612], [7.704, 6.666, 9.613], [6.85, 6.189, 6.346], [1.753, 8.918, 9.186], [0.929, 5.877, 7.57], [10.278, 2.436, 5.543], [1.336, 6.548, 14.472], [7.044, 1.832, 6.898], [10.142, 4.216, 16.7], [2.94, 2.777, 21.964], [3.015, 9.556, 19.819], [1.691, 6.269, 23.55], [5.794, 4.523, 23.974], [1.339, 2.411, 19.078], [7.776, 2.834, 19.891], [0.544, 4.52, 23.976], [1.692, 2.771, 23.55], [9.213, 1.063, 20.36], [8.189, 2.77, 21.964], [6.587, 1.142, 19.794], [4.172, 4.42, 20.387], [9.603, 8.019, 22.446], [6.941, 2.771, 23.551], [6.804, 8.088, 20.179], [10.422, 0.98, 18.734], [0.547, 8.02, 23.97], [4.354, 8.023, 22.446], [5.468, 9.773, 22.16], [4.222, 6.604, 14.615], [3.267, 6.344, 19.696], [5.538, 0.762, 15.796], [0.546, 1.021, 23.973], [8.188, 6.274, 21.964], [9.182, 9.694, 18.661], [4.053, 10.052, 18.074], [0.263, 8.126, 18.854], [2.987, 4.524, 23.922], [7.841, 6.505, 19.891], [0.217, 6.268, 22.16], [1.12, 1.734, 15.05], [2.04, 4.75, 19.335], [10.142, 8.609, 16.706], [7.629, 9.865, 19.941], [4.231, 8.047, 20.355], [0.219, 2.771, 22.16], [2.938, 9.77, 21.962], [2.595, 7.865, 18.121], [9.604, 4.519, 22.447], [9.239, 2.739, 18.503], [1.22, 10.037, 19.022], [9.211, 6.137, 16.45], [6.825, 9.859, 17.911], [8.238, 1.025, 23.922], [1.69, 9.77, 23.547], [5.637, 4.399, 17.602], [8.233, 7.223, 18.013], [3.706, 1.089, 20.263], [9.604, 1.022, 22.446], [5.796, 1.021, 23.976], [6.94, 6.272, 23.549], [5.494, 0.956, 17.826], [2.988, 8.021, 23.921], [0.238, 4.292, 18.742], [2.988, 1.023, 23.915], [7.604, 4.804, 16.638], [8.235, 4.522, 23.919], [4.354, 4.522, 22.447], [6.898, 4.608, 19.417], [8.239, 8.022, 23.922], [8.188, 9.773, 21.965], [8.555, 2.995, 16.521], [5.467, 2.772, 22.162], [2.938, 6.272, 21.964], [5.796, 8.024, 23.973], [9.842, 0.982, 16.74], [0.215, 9.77, 22.16], [2.093, 10.157, 16.228], [4.356, 1.021, 22.444], [6.942, 9.772, 23.551], [5.467, 6.273, 22.159], [8.216, 8.954, 16.996], [8.616, 8.627, 13.157], [10.266, 6.293, 14.73], [9.757, 1.448, 12.899], [9.44, 7.787, 20.347], [6.882, 2.523, 17.603], [8.115, 9.752, 15.325], [4.39, 2.791, 18.303], [4.439, 0.622, 13.388], [4.866, 4.972, 12.741], [0.836, 2.964, 13.558], [3.037, 2.908, 13.323], [0.056, 6.23, 18.08], [3.912, 4.651, 14.328], [8.596, 2.884, 14.566], [3.397, 8.606, 16.458], [9.409, 4.566, 20.263], [1.05, 2.736, 11.338], [5.05, 6.979, 12.834], [1.674, 7.786, 20.209], [3.175, 2.915, 19.803], [0.258, 10.265, 15.338], [0.418, 0.473, 11.225], [4.612, 5.939, 18.177]]}, "run_times": ["melt and quench of 2 cells with the learned potential PET-MAD, 64 runs (168 atoms): 2,137 to 4,847 s each on 4 vCPUs (AMD EPYC, Intel Xeon).", "r²SCAN relaxation, 127 runs (168 atoms): 443 to 2,405 s each on 16 vCPUs (AMD EPYC, Intel Xeon).", "HSE06 single point, 4 runs (168 atoms): 873 to 1,854 s each on 16 vCPUs (AMD EPYC, Intel Xeon)."]}